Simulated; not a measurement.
{"formula": "CsRb2InSb2", "space_group": "Ibam", "property": "Mössbauer parameters", "of": {"nucleus": "121Sb"}, "method": {"name": "r²SCAN+rVV10", "program": "dft", "known_error": "In our tests its isomer shifts missed 16 measured ones by 0.5 mm/s on average, and its quadrupole couplings missed 83 measured ones of various elements, three of them Sb's, by 10% in the median."}, "notes": ["The parameters are for atoms at rest. Velocities are for the γ ray of 37.13 keV. The coupling is eQVzz, for the ground level's tabulated quadrupole moment Q of −543 mb (Stone, IAEA, INDC(NDS)-0833, 2021).", "The isomer shift is against InSb, from the density at the nucleus by a straight line that is fitted to the measured shifts of 16 sites. In our tests that line put InSb itself at +0.47 mm/s, and not at zero. How well it ranks similar crystals hasn't been tested.", "Spin–orbit coupling is left out, which can move the gradients at and beside In and Sb. In our tests it moved some heavy elements' by next to nothing, and Bi's in Bi₂Se₃ by over half.", "The remaining notes are on the crystal's structure and ground state.", "Without spin–orbit coupling, a narrow gap in r²SCAN+rVV10 of a compound of Sb, Te, Hg or Tl can be too wide as well as too narrow."], "values": {"sites": {"Sb": {"isomer_shift_mm_per_s": 0.37, "quadrupole_coupling_mm_per_s": 10.95, "Vzz_1e21_V_per_m2": -25.0, "asymmetry": 0.28, "Vzz_axis": "at 88° to its shortest bond (to In)"}}}, "structure": {"cell": {"a": 9.161, "b": 15.317, "c": 7.583}, "sites": [["Cs", "4a", 0, 0, 0.25], ["Rb", "8j", 0.1931, 0.3258, 0], ["In", "4b", 0.5, 0, 0.25], ["Sb", "8j", 0.1792, 0.5978, 0]], "relaxed_in": "r²SCAN+rVV10", "starting_structure": "a calculated one from the Alexandria database"}, "ground_state": {"method": "r²SCAN+rVV10", "program": "dft", "energy_above_hull_meV_per_atom": 24, "magnetic_order": "none"}, "notes_on_the_results": {"notes": ["By Löwdin's projections, Sb's valence shell holds 1.62 s and 4.05 p electrons, of which the p orbital along the axis of Vzz holds 1.56 electrons, and the two across it 1.24 each on average. These counts move charge from anions to cations, so they compare only between sites with like neighbours, and to about 0.03 electron. In our tests such counts followed large changes of a gradient, but not always those of about 10%. In a few test crystals an s electron was worth about −19 mm/s of shift, and a p electron +1."]}, "run_times": {"this_property": ["r²SCAN+rVV10 single point with electric field gradients (12 atoms, 75 k-points): 43 s on 4 vCPUs (Intel Xeon).", "r²SCAN+rVV10 single point (12 atoms, 75 k-points): 70 s on 4 vCPUs (Intel Xeon).", "Together these used 7.5 vCPU-minutes."]}}